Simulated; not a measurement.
{"formula": "Nd3CoGaSe7", "space_group": "P6_3", "property": "Bader charges", "method": {"name": "r²SCAN, with Bader's analysis of the density", "program": "our DFT code", "known_error": "In our tests on ten compounds of lanthanides with 4f in the core, our DFT code's charge on the lanthanide was 0.03 to 0.08 e higher than VASP's, and no other element's differed by more."}, "notes": ["Sites are numbered by element in the order of the structure's list, and are given only where an element's atoms differ by 0.05 e or more.", "A Bader charge is not an oxidation state: in a salt it's usually smaller, and in an alloy it also counts how the atoms share the space.", "Our own script averages the atoms' charges, and gives any maximum of the density on a bond between two like atoms of a non-metal or metalloid to those atoms.", "The remaining notes are on the crystal's structure and ground state.", "Nd is calculated as trivalent, with its 4f electrons held in the core, so their moment and levels are left out. Its PAW file is pslibrary's, regenerated with an added f projector that was set by agreement with VASP.", "r²SCAN can choose the wrong magnetic order, or give one to a crystal that really has none."], "caution": "The crystal's structure or ground state is in some doubt; see the notes after the results.", "structure": {"cell": {"a": 10.293, "c": 6.517}, "sites": [["Nd", "6c", 0.1589, 0.3762, 0], ["Co", "2a", 0, 0, 0.1796], ["Ga", "2b", "1/3", "2/3", 0.5809], ["Se", "2b", "1/3", "2/3", 0.2155], ["Se", "6c", 0.0875, 0.5647, 0.7271], ["Se", "6c", 0.1012, 0.2334, 0.4165]], "relaxed_in": "r²SCAN", "starting_structure": "a calculated one from the Materials Project"}, "values": {"mean_charges_e": {"Nd": 1.91, "Co": 0.83, "Ga": 1.09, "Se": -1.09}, "charges_of_unlike_sites_e": {"Se1": -1.08, "Se2": -1.05, "Se3": -1.13}, "mean_basin_volumes_Å3": {"Nd": 19.8, "Co": 12.0, "Ga": 13.4, "Se": 30.6}}, "ground_state": {"method": "r²SCAN", "program": "our DFT code", "energy_above_hull_meV_per_atom": 12, "magnetic_order_without_4f_moments": "antiferromagnetic"}, "notes_on_the_results": {"notes": ["The remaining notes are on the crystal's structure and ground state.", "A distortion to a lower symmetry shifts atoms by up to 0.05 Å, which is averaged out in the structure that is given.", "Without a U, the gap in r²SCAN of a compound with moments on an open d shell can be several times too narrow."]}, "run_times": {"this_property": ["Our DFT code, r²SCAN single point with Bader charges (48 atoms, 48 k-points, spin-polarised): 24 min on 16 vCPUs (AMD EPYC)."]}}